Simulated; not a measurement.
{"formula": "Sr2InTaO6", "space_group": "I4/m", "property": "phonon spectrum", "method": {"name": "harmonic phonons by finite displacements in r²SCAN", "program": "Our DFT code for the forces and phonopy 4.13 for the interpolation, with our own scripts for the force constants and sums", "known_error": "In our tests of r²SCAN, 11 of 136 crystals with a measured structure had an imaginary mode, and in 7 crystals whose lowest mode was at 20i to 73i cm⁻¹, VASP's lay within 9 cm⁻¹ of it."}, "notes": ["The force constants are from frozen waves at 4 distinct wavevectors, on a superlattice that is at least 11 Å across.", "The LO–TO splitting is from Born charges and ε∞ found by perturbation theory in our DFT code with r²SCAN.", "The zone's boundary is listed only where a wave doubles the cell.", "The dispersion's lines are in the reciprocal axes of the conventional cell, and run from Γ up to the wave that doubles the primitive cell. A point with * is interpolated, which is least sure for the lowest branches, and can make a real mode imaginary. At ζ = 0 the longitudinal modes have their shift for that direction. A mode with * that lies below the lowest calculated one may be the interpolation's own error.", "A negative frequency is an imaginary one.", "Wavevectors q are in the reciprocal axes of the conventional cell.", "The values leave out spin–orbit coupling.", "The remaining notes are on the crystal's structure and ground state.", "A real form can lie above another if it is made at high pressure or temperature. DFT can also misrank two forms, as r²SCAN puts rutile above anatase, and hcp Co above bcc.", "In a wide-gap oxide of Ti, V, Nb, Ta, Mo or W, the gap in r²SCAN is typically 0 to 15% below the measured edge of absorption, by our tests."], "caution": "Some of these results are doubtful; see the notes after them.", "values": {"has_imaginary_modes": true, "most_imaginary_frequency_cm-1": -72, "most_imaginary_at": "Γ", "highest_frequency_cm-1": 831, "optical_frequencies_at_gamma_cm-1": [-72, -72, 113, 113, 135, 135, 142, 151, 196, 196, 234, 237, 237, 238, 268, 268, 280, 280, 400, 400, 420, 574, 584, 589, 589, 610, 830], "frequencies_at_zone_boundary_cm-1": {"q = (1/2, 1/2, 0)": [-57, 80, 91, 98, 100, 105, 119, 121, 133, 151, 181, 210, 222, 227, 242, 249, 255, 281, 342, 346, 354, 370, 428, 433, 582, 584, 586, 603, 736, 813], "q = (0, 0, 1)": [71, 71, 86, 86, 100, 107, 107, 126, 165, 176, 176, 209, 221, 221, 224, 267, 267, 273, 330, 330, 344, 344, 437, 447, 578, 584, 584, 602, 751, 806], "q = (1/2, 0, 1/2)": [72, 76, 85, 88, 93, 105, 130, 142, 153, 157, 175, 191, 209, 216, 219, 238, 257, 271, 310, 332, 369, 382, 418, 439, 519, 527, 628, 639, 757, 820]}, "dispersion_cm-1": {"(ζ, 0, 0)": {"ζ = 0": [-72, -72, 0, 0, 0, 113, 135, 135, 138, 142, 151, 196, 223, 234, 237, 238, 246, 268, 268, 280, 400, 400, 409, 420, 574, 584, 589, 610, 733, 830], "ζ = 1/2*": [60, 72, 89, 93, 100, 108, 123, 140, 145, 147, 158, 186, 204, 240, 243, 256, 275, 277, 296, 301, 376, 376, 427, 432, 519, 565, 603, 628, 759, 818], "ζ = 1": [71, 71, 86, 86, 100, 107, 107, 126, 165, 176, 176, 209, 221, 221, 224, 267, 267, 273, 330, 330, 344, 344, 437, 447, 578, 584, 584, 602, 751, 806]}, "(ζ, ζ, 0)": {"ζ = 0": [-72, -72, 0, 0, 0, 113, 135, 135, 138, 142, 151, 196, 223, 234, 237, 238, 246, 268, 268, 280, 400, 400, 409, 420, 574, 584, 589, 610, 733, 830], "ζ = 1/8*": [-73, -19, 34, 40, 63, 112, 130, 133, 134, 144, 150, 198, 213, 231, 236, 249, 255, 266, 275, 282, 397, 406, 412, 417, 568, 581, 588, 609, 740, 829], "ζ = 1/4*": [-70, 62, 69, 95, 109, 110, 119, 126, 141, 150, 151, 184, 206, 234, 239, 254, 263, 266, 294, 302, 386, 405, 418, 419, 563, 580, 585, 606, 745, 824], "ζ = 1/2": [-57, 80, 91, 98, 100, 105, 119, 121, 133, 151, 181, 210, 222, 227, 242, 249, 255, 281, 342, 346, 354, 370, 428, 433, 582, 584, 586, 603, 736, 813]}, "(0, 0, ζ)": {"ζ = 0": [-72, -72, 0, 0, 0, 113, 113, 135, 135, 142, 160, 196, 196, 237, 237, 238, 243, 268, 280, 280, 400, 400, 420, 428, 574, 584, 589, 589, 752, 830], "ζ = 1/2*": [53, 53, 77, 77, 112, 112, 120, 123, 132, 132, 178, 196, 208, 208, 229, 260, 260, 269, 288, 288, 385, 385, 432, 435, 576, 587, 587, 588, 749, 826], "ζ = 1": [71, 71, 86, 86, 100, 107, 107, 126, 165, 176, 176, 209, 221, 221, 224, 267, 267, 273, 330, 330, 344, 344, 437, 447, 578, 584, 584, 602, 751, 806]}}, "density_of_states": {"bin_width_cm-1": 50, "percent_of_modes": [1, 14, 15, 9, 13, 10, 5, 6, 7, 0, 3, 5, 5, 0, 2, 2, 3], "percent_imaginary": 0.8}, "mean_frequency_cm-1": null, "zero_point_energy_meV_per_atom": null, "vibrational_entropy_J_per_K_mol_atoms": null, "isochoric_heat_capacity_J_per_K_mol_atoms": null}, "structure": {"cell": {"a": 5.707, "c": 8.248}, "sites": [["Sr", "4d", 0, 0.5, 0.25], ["In", "2a", 0, 0, 0], ["Ta", "2b", 0, 0, 0.5], ["O", "4e", 0, 0, 0.2596], ["O", "8h", 0.2063, 0.3144, 0]], "relaxed_in": "r²SCAN", "starting_structure": "a calculated one from the Materials Project"}, "ground_state": {"method": "r²SCAN", "program": "our DFT code", "energy_above_hull_meV_per_atom": 7, "magnetic_order": "none"}, "repeats": [{"of": "harmonic phonons", "report": ["Where the record gives no value, any figure that this repeat has for it isn't a value either.", "VASP repeated the harmonic phonons with r²SCAN, on our DFT code's structure, at all its wavevectors. The Born charges and ε∞ are our DFT code's.", "Stability of the harmonic phonons in r²SCAN: there are imaginary modes at 2 of the 4 wavevectors that were calculated. The lowest mode is 74i cm⁻¹ at Γ. It has 88% of its kinetic energy on O and 12% on Sr. O moves furthest. So the crystal would distort at 0 K, unless zero-point motion prevents it. Heat can make such a structure stable, which harmonic phonons can't show.", "At Γ the optical modes are at 74i (×2), 112 (×2), 135 (×2), 141, 150, 197 (×2), 233, 237 (×2), 238, 268, 270, 282 (×2), 400 (×2), 420, 578, 588, 594 (×2), 615 and 834 cm⁻¹. That is without the field of a longitudinal wave, which raises no mode above the highest. No mode elsewhere is higher.", "On the zone's boundary, where a wave doubles the cell, the lowest mode at each point is 58i cm⁻¹ at q = (1/2, 1/2, 0), 71 cm⁻¹ at q = (0, 0, 1) and 72 cm⁻¹ at q = (1/2, 0, 1/2). Here q is in the reciprocal axes of the conventional cell.", "The following don't count as values, since they need every mode to be real. With every imaginary mode, which is 0.8% of all, taken as a real one of the same size, the sums over the zone give a mean frequency of 301 cm⁻¹, a zero-point energy of 56.0 meV per atom, and at 298 K an entropy of 24.6 and a heat capacity of 20.3 J/(K·mol of atoms). The lowest gap in the spectrum runs from 446 to 525 cm⁻¹.", "For this check both codes moved the atoms by about 0.025 Å, and not the first run's 0.003, so our test by energy that the electrons kept their state is looser. VASP's energy at rest isn't tested, since the codes' energies can't be compared.", "VASP repeated the forces on our DFT code's structure. VASP finds a mode of 74i cm⁻¹ at Γ, so it gives no value that needs every mode to be real."], "run_times": {"this_calculation": ["Our DFT code, r²SCAN single point, 46 runs: from 12 s (10 atoms, 4×4×4 k-mesh) to 24 s (20 atoms, 32 k-points) on 4 vCPUs (AMD EPYC), summing to 14 min.", "phonopy, phonon spectrum and thermal properties from given force constants (10 atoms): 4 s on 4 vCPUs (Intel Xeon)."]}}], "notes_on_the_results": {"notes": ["There are imaginary modes at 2 of the 4 wavevectors that were calculated. The lowest calculated mode is 72i cm⁻¹ at Γ. It has 88% of its kinetic energy on O and 12% on Sr. O moves furthest. So the crystal would distort at 0 K, unless zero-point motion prevents it. Heat can make such a structure stable, which harmonic phonons can't show.", "The optical frequencies at Γ are without the shift of the longitudinal modes, which takes none above the highest.", "The sums over the modes don't count as values, since they need every mode to be real. With every imaginary mode, which is 0.8% of all, taken as a real one of the same size, the sums over the zone give a mean frequency of 300 cm⁻¹, a zero-point energy of 55.9 meV per atom, and at 298 K an entropy of 24.7 and a heat capacity of 20.3 J/(K·mol of atoms). The lowest gap in the spectrum runs from 447 to 519 cm⁻¹.", "The remaining notes are on the crystal's structure and ground state.", "The crystal lies 7 meV per atom above another structure of this formula, a measured one (COD 1544359) in space group P2_1/c."]}, "run_times": {"this_property": ["Our DFT code, r²SCAN single point, 47 runs: from 8 s (10 atoms, 4×4×4 k-mesh) to 23 s (20 atoms, 32 k-points) on 4 vCPUs (AMD EPYC), summing to 14 min.", "Our DFT code, r²SCAN DFPT permittivity and Born charges with their ground state (10 atoms, 4×4×4 k-mesh, further k-points of its own for the field's response): 15 s on 4 vCPUs (AMD EPYC).", "phonopy, phonon spectrum and thermal properties from given force constants (10 atoms): 4 s on 4 vCPUs (AMD EPYC).", "phonopy, phonon density of states from given force constants (10 atoms): 3 s on 4 vCPUs (AMD EPYC).", "phonopy, phonon dispersion from given force constants (10 atoms): 1 s on 4 vCPUs (AMD EPYC).", "Together these used 57 vCPU-minutes."]}}